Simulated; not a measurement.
{"formula": "Sc2ZrP3", "space_group": "Pnma", "property": "plasma frequency and Fermi velocity", "method": {"name": "r²SCAN", "program": "The DFT code and BoltzTraP2 26.3.1", "known_error": "In our tests on 28 metals, its plasma frequencies missed the measured ones by 13% in the median and were mostly too high, most of all in the magnets Fe and FeSn, at 1.7 and 2.6 times the measured."}, "notes": ["BoltzTraP2 interpolated the bands from 1467 irreducible k-points. The sums over the Fermi surface are at 300 K, without spin–orbit coupling. The plasma frequency is Drude's, unscreened. All electrons are taken to have one mean free path λ, which isn't calculated. Correlations that make electrons heavier are left out."], "values": {"plasma_frequency_eV": 4.03, "rms_fermi_velocity_1e5_m_per_s": 6.96, "resistivity_times_mean_free_path_1e-16_ohm_m2": 21.8, "lowest_plasma_frequency_eV": 3.75, "highest_plasma_frequency_eV": 4.43, "resistivity_times_mean_free_path_along_best_axis_1e-16_ohm_m2": 18.1, "resistivity_times_mean_free_path_along_worst_axis_1e-16_ohm_m2": 24.9}, "structure": {"cell": {"a": 7.495, "b": 5.301, "c": 11.248}, "sites": [["Sc", "4c", 0.1245, 0.25, 0.083], ["Sc", "4c", 0.1243, 0.25, 0.7507], ["Zr", "4c", 0.1251, 0.25, 0.4157], ["P", "4c", 0.3745, 0.25, 0.9166], ["P", "4c", 0.3749, 0.25, 0.2497], ["P", "4c", 0.3745, 0.25, 0.5835]], "relaxed_in": "r²SCAN", "starting_structure": "a calculated one from the Alexandria database"}, "ground_state": {"method": "r²SCAN", "program": "dft", "energy_above_hull_meV_per_atom": 0, "magnetic_order": "none"}, "notes_on_the_results": {"notes": ["The plasma frequency is 4.43 eV along b, 3.88 along a and 3.75 along c, with a root mean square of 4.03. On their own k-mesh, these sums have 0.24 states per eV and atom at the Fermi level.", "The resistivity times λ is 18.1 × 10⁻¹⁶ Ω m² along b, 23.6 along a and 24.9 along c, with a harmonic mean of 21.8."]}, "run_times": {"this_property": ["r²SCAN single point with band energies, 10 runs (24 atoms, 108 k-points): from 15 s (bands at 40 k-points) to 80 s (bands at 734 k-points) on 16 vCPUs (AMD EPYC), summing to 8.6 min.", "BoltzTraP2, band interpolation and Boltzmann transport, 5 runs (24 atoms, 8 bands): from 4 s (40 irreducible k-points) to 13 s (1,467 irreducible k-points) on 4 vCPUs (Intel Xeon), summing to 31 s.", "Together these used 2.3 vCPU-hours."]}}